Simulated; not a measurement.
{"formula": "LaNb7O12", "space_group": "P2_1/c", "property": "refractive index and optical absorption", "method": {"name": "r²SCAN by independent particles, moved to HSE06's gap, without excitons, local fields, phonons or spin–orbit coupling", "program": "dft", "known_error": "In our tests on 54 crystals with direct gaps over 1.2 eV, it missed the refractive index measured below the gap by 3% on average, while Abbe numbers were about a quarter too high, and absorption near the edge was often only half the measured."}, "notes": ["r²SCAN misplaces the f levels of La, so the transitions from or to them are unreliable.", "The onsets share the error of HSE06's gap. In our tests on 150 semiconductors to which it gave 1 to 4 eV, HSE06 missed the measured gap by 0.3 eV on average, and was up to about 1 eV too narrow in ionic ones."], "structure": {"cell": {"a": 10.797, "b": 9.226, "c": 10.341, "beta": 104.35}, "sites": [["La", "4e", 0.3335, 0.017, 0.0508], ["Nb", "4e", -0.0001, 0.1146, 0.8398], ["Nb", "4e", 0.1489, 0.6273, 0.9613], ["Nb", "4e", 0.1553, 0.1254, 0.6176], ["Nb", "4e", 0.2799, 0.1159, 0.4075], ["Nb", "4e", 0.2824, 0.6235, 0.2324], ["Nb", "4e", 0.4118, 0.6343, 0.0319], ["Nb", "4e", 0.419, 0.1192, 0.6846], ["O", "2a", 0, 0, 0], ["O", "2c", 0, 0, 0.5], ["O", "4e", 0.0043, 0.2323, 0.6839], ["O", "4e", 0.1363, 0.741, 0.621], ["O", "4e", 0.1388, 0.5056, 0.7839], ["O", "4e", 0.1508, 0.0089, 0.7937], ["O", "4e", 0.1508, 0.236, 0.9541], ["O", "4e", 0.2809, 0.7291, 0.4208], ["O", "4e", 0.2912, 0.2313, 0.2206], ["O", "4e", 0.4139, 0.7304, 0.6873], ["O", "4e", 0.4238, 0.2491, 0.0186], ["O", "4e", 0.4292, 0.502, 0.3562], ["O", "4e", 0.4309, 0.5007, 0.8621]], "relaxed_in": "r²SCAN", "starting_structure": "a calculated one from the Materials Project"}, "values": {"refractive_index_at_long_wavelengths": 3.13, "electronic_permittivity": 9.77, "refractive_index_at_589_nm": 3.5, "refractive_index_at_589_nm_by_polarisation": {"along b": 3.3, "at 24° from c": 3.43, "at 38° from a": 3.77}, "birefringence_at_long_wavelengths": 0.251, "birefringence_at_589_nm": 0.473, "abbe_number": null, "onset_of_direct_absorption_at_1_per_μm_eV": 1.46, "onset_above_band_gap_eV": 0.25, "onset_of_direct_absorption_at_10_per_μm_eV": 1.79, "direct_absorption_at_589_nm_per_μm": 16, "efficiency_of_an_ideal_solar_cell_0.5_μm_thick_by_direct_absorption_percent": 26.7}, "ground_state": {"method": "r²SCAN", "program": "dft", "energy_above_hull_meV_per_atom": 0, "magnetic_order": "none"}, "notes_on_the_results": {"notes": ["Every transition is moved up by 0.59 eV, which makes the least direct gap 1.21 eV, as in HSE06. That is also its band gap.", "The transition across r²SCAN's least direct gap, at Γ, is forbidden or nearly so: its Kane energy 2|p|²/m is under 0.01 eV. The first transition at that point whose mean Kane energy is 1 eV or more lies 1.95 eV higher.", "The polarisations' onsets lie close together: their spread, from where one reaches 1 per μm to where all do, is 0.04 eV.", "Up to 8 eV, the mean ε₂, smoothed, has peaks of 9.4 at 3.5 eV and 9.6 at 5.4 eV.", "Light of 589 nm lies above the direct gap, so the index there is the real part of a complex one, which we haven't tested and which can change fast with the wavelength. The mean index doesn't rise from 656 nm to 486, where it is 3.67 and 3.26, so it has no Abbe number.", "Sunlight (AM1.5G) offers 39.7 mA/cm² above the band gap of 1.21 eV, of which a film 500 nm thick on a mirror, with no reflection at its front, absorbs 32.1. With only the radiative loss of a perfect absorber with that gap, a film's efficiency would be 26.7%.", "The remaining notes are on the crystal's structure and ground state.", "At its size, the gap in r²SCAN is typically 20 to 40% too narrow, by our tests, and can be under half the real one."]}, "run_times": {"this_property": ["HSE06 single point (80 atoms, 6 k-points): 50 s on 32 vCPUs (AMD EPYC).", "r²SCAN single point with independent-particle optics, 2 runs (80 atoms, 36 k-points): 2.0 min (1 k-point for the optics, 287 empty bands) and 77 min (409 empty bands) on 16 vCPUs (AMD EPYC).", "Together these used 21 vCPU-hours."]}}